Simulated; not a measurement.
{"formula": "SrFeO3", "space_group": "C2/m", "property": "band gap", "method": {"name": "HSE06, without phonons or spin–orbit coupling", "program": "dft", "known_error": "In our tests HSE06 and r²SCAN disagreed on which magnets are half-metals, as on Co₂MnSi and Co₂FeSi, and we have no test of one spin's gap against measurement."}, "notes": ["HSE06 exaggerates a metal's splitting of the spins, and can make a half-metal of one that really has no such gap, or no moments.", "The calculation keeps the crystal's symmetry, so it could miss a gap that needs orbitals or charges to order, or atoms to pair.", "The remaining notes are on the crystal's structure and ground state.", "r²SCAN+U can choose the wrong magnetic order, or give one to a crystal that really has none."], "caution": "The crystal's structure or ground state is in some doubt; see the notes after the results.", "values": {"band_gap_eV": 0.0, "gap_of_one_spin_eV": 1.53, "sizes_of_the_largest_moments_within_atomic_spheres_μB": {"Fe": 3.86, "O": 0.11}}, "measured": ["Measured on SrFeO3 (Pm-3m): band gap 0.0 eV (film, ellipsometry).", "Measured on SrFeO3 (cubic perovskite, Pm-3m): ordered moment 2.7 μB (for Fe, spiral order, near-stoichiometric oxygen).", "Measured on SrFeO3 (Pm-3m): ordered moment 0.3 μB (for O, approximate value, neutron diffraction).", "Measured on SrFeO3 (cubic perovskite, Pm-3m): ordered moment 2.7 μB (for Fe, 77 K, stoichiometric, helical order).", "Measured on SrFeO3 (perovskite, Pm-3m): ordered moment 2.7 μB (for Fe, 77 K, helical spin structure)."], "structure": {"cell": {"a": 9.487, "b": 5.478, "c": 13.625, "beta": 90.99}, "sites": [["Sr", "4i", 0.0029, 0, 0.2524], ["Sr", "4i", 0.3316, 0, 0.4097], ["Sr", "4i", 0.3387, 0, 0.0897], ["Fe", "2a", 0, 0, 0], ["Fe", "2c", 0, 0, 0.5], ["Fe", "4i", 0.3266, 0, 0.8454], ["Fe", "4i", 0.3374, 0, 0.6569], ["O", "4i", 0.1501, 0, 0.9075], ["O", "4i", 0.1819, 0, 0.5731], ["O", "4i", 0.4864, 0, 0.7518], ["O", "8j", 0.0734, 0.254, 0.4133], ["O", "8j", 0.0958, 0.2472, 0.0755], ["O", "8j", 0.2448, 0.2688, 0.2601]], "relaxed_in": "r²SCAN+U (U = 2.5 eV on Fe)", "starting_structure": "a calculated one from the Alexandria database"}, "ground_state": {"method": "r²SCAN+U", "program": "dft", "energy_above_hull_meV_per_atom": 24, "band_gap_eV": 0.0, "magnetic_order": "ferrimagnetic"}, "notes_on_the_results": {"notes": ["The valence and conduction bands overlap, by at least 0.24 eV.", "It is a half-metal in HSE06: the minority spin has a gap of 1.53 eV, with the Fermi level about 0.7 eV above the gap's lower edge.", "In r²SCAN+U it is a half-metal too.", "The remaining notes are on the crystal's structure and ground state.", "The crystal lies 24 meV per atom above another structure of this formula, one from the Materials Project in space group Pm-3m.", "The crystal comes out as a metal with its U, which suits insulators: a U favours moments, and an order of charges or orbitals that would open a gap can be missed."]}, "run_times": {"this_property": ["HSE06 single point with band energies (30 atoms, 42 k-points, bands at 10 k-points, spin-polarised): 4.0 min on 16 vCPUs (Intel Xeon).", "HSE06 single point with band energies (30 atoms, 42 k-points, bands at 10 k-points, spin-polarised): 4.0 min on 32 vCPUs (Intel Xeon).", "PBEsol+U single point, 6 runs (30 atoms, 9 k-points, spin-polarised): 21 to 63 s each on 4 vCPUs (Intel Xeon), summing to 3.5 min.", "PBEsol+U search for the lowest filling of the orbitals (30 atoms, 9 k-points, spin-polarised, light settings): 28 s on 4 vCPUs (Intel Xeon).", "Together these used 3.5 vCPU-hours."]}}